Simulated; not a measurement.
{"formula": "Ca4SnTe5", "space_group": "I4/mmm", "property": "electronic permittivity and Born charges", "method": {"name": "HSE06 perturbation theory, with the ions held, on the structure from r²SCAN+rVV10", "program": "dft", "known_error": "In our tests of HSE06 on 19 crystals without moments, the electronic permittivity was typically 2% from the measured one, and at worst 35% too low."}, "notes": ["The structure's stability wasn't tested in HSE06.", "The values leave out spin–orbit coupling.", "The remaining notes are on the crystal's structure and ground state.", "Without spin–orbit coupling, a narrow gap in r²SCAN+rVV10 of a compound of Sb, Te, Hg or Tl can be too wide as well as too narrow.", "With spin–orbit coupling a gap in r²SCAN+rVV10 is usually too narrow, so it needn't be nearer the real one than the gap without."], "caution": "Some of these results are doubtful; see the notes after them.", "values": {"electronic_permittivity": null, "refractive_index": null, "principal_refractive_indices": null, "birefringence": null, "reflectance_below_the_gap": null, "electronic_polarisability_Å3_per_formula_unit": null, "electronic_permittivity_tensor": null, "born_charges_e": null}, "structure": {"cell": {"a": 4.487, "c": 31.831}, "sites": [["Ca", "4e", 0, 0, 0.2003], ["Ca", "4e", 0, 0, 0.3999], ["Sn", "2a", 0, 0, 0], ["Te", "2b", 0, 0, 0.5], ["Te", "4e", 0, 0, 0.1001], ["Te", "4e", 0, 0, 0.3]], "relaxed_in": "r²SCAN+rVV10", "starting_structure": "a calculated one from the Alexandria database"}, "ground_state": {"method": "r²SCAN+rVV10", "program": "dft", "energy_above_hull_meV_per_atom": 9, "magnetic_order": "none"}, "notes_on_the_results": {"notes": ["Those differ slightly, which adds to the error of any difference between the runs, and can by itself fail a check.", "The numbers that follow are only as calculated, and are too unsure to count as results. The response to a field didn't converge with the k-points of our usual mesh, and no finer one was run.", "Electronic permittivity ε∞, with the ions held: 10.82 in the plane of a and b and 7.09 along c, with a mean of 9.57. Well below the gap and above the vibrations, the mean gives a refractive index of 3.094, and the birefringence is 0.627, with the lower index for a field along c.", "Born charges in e, as means over directions: Ca1 +2.53 (principal values +2.37, +2.37 and +2.84), Ca2 +2.15, Sn +5.77 (principal values +3.61, +6.86 and +6.86), Te1 −5.05 (principal values −6.73, −6.73 and −1.70), Te2 −2.55 (principal values −3.08, −2.29 and −2.29), Te3 −2.48 (principal values −2.79, −2.33 and −2.33).", "Where the gap without exact exchange is narrow or closed, as it is here, HSE06's electronic permittivity can be far off."]}, "run_times": {"this_property": ["HSE06 single point (10 atoms, 25 k-points): 12 s on 16 vCPUs (Intel Xeon).", "HSE06 DFPT permittivity and Born charges with their ground state (10 atoms, 25 k-points): 6.3 min on 32 vCPUs (Intel Xeon).", "r²SCAN DFPT permittivity and Born charges with their ground state (10 atoms, 25 k-points): 3.9 min on 4 vCPUs (Intel Xeon).", "r²SCAN DFPT permittivity and Born charges with their ground state (10 atoms, 81 k-points, 392-point k-mesh for the density and further k-points of its own for the field's response): 56 s on 16 vCPUs (AMD EPYC).", "Together these used 3.9 vCPU-hours."]}}